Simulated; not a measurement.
{"formula": "Nd", "space_group": "Im-3m", "property": "orbital make-up of the electronic states", "method": {"name": "r²SCAN, with Löwdin's projections of the states", "program": "our DFT code", "known_error": "In our tests on 61 crystals, our DFT code and VASP agreed within 0.05 eV on a centre and 1 point on a share nine times in ten, but another choice of orbitals often changes a share by 10 to 60% of itself, and typically moves a centre by 0.1 eV, or by 0.3 for an early metal's d and 0.7 for a metal's p."}, "notes": ["Our DFT code projects the states on free atoms' orbitals, made orthogonal by Löwdin's method, and our own script averages over energy, so counts and shares are approximate.", "A shell's centre is the mean energy of the middle 80% of its filled states, over all its element's atoms, and its marks are the means around their 10% and 90% points. Its count includes its share of the bonds, so a formally empty shell has one too.", "Energies are from the Fermi level, and states are counted down to −17 eV. A shell may have gaps between its marks, so its centre is a mean and needn't be a level. Weight in a distant band can pull a mark far out, and the centre too.", "Densities of states are of both spins, and are converged to about 5%, except beside narrow peaks and in dips. Those at the Fermi level are averaged over about 0.1 eV, so beside a steep edge they take in its tail.", "The rest of the states lies in shells that aren't named, such as most elements' outer s, or in no orbital, as between the atoms. Most metals' empty p shells aren't projected on, so their neighbours' counts and shares take in part of that weight.", "The d shell of Nd is wide enough to take in part of the neighbours' states, so its weight in the filled states and at the Fermi level can be too high.", "The remaining notes are on the crystal's structure and ground state.", "A real form can lie above another if it is made at high pressure or temperature. DFT can also misrank two forms, as r²SCAN puts rutile above anatase, and hcp Co above bcc.", "Nd is calculated as trivalent, with its 4f electrons held in the core, so their moment and levels are left out. Its PAW file is pslibrary's, regenerated with an added f projector that was set by agreement with VASP."], "caution": "The crystal's structure or ground state is in some doubt; see the notes after the results.", "structure": {"cell": {"a": 4.154}, "sites": [["Nd", "2a", 0, 0, 0]], "relaxed_in": "r²SCAN", "starting_structure": "a calculated one from the Materials Project"}, "values": {"filled_shells": {"Nd 5d": {"electrons_per_atom": 2.2, "centre_eV": -0.96, "lower_mark_eV": -1.9, "upper_mark_eV": -0.2}}, "states_at_the_fermi_level_per_eV_per_atom": 1.52, "mean_states_per_eV_per_atom_in_ranges_from_the_fermi_level": {"−1.5 to 0 eV": 1.3, "−0.3 to 0 eV": 1.48, "0 to 0.3 eV": 2.15, "0 to 1.5 eV": 1.76}, "shares_at_the_fermi_level_percent": {"Nd 5d": 93, "the rest": 7}, "states_at_the_fermi_level_per_eV_per_atom_of_its_element": {"Nd 5d": 1.42}}, "ground_state": {"method": "r²SCAN", "program": "our DFT code", "energy_above_hull_meV_per_atom": 112, "magnetic_order_without_4f_moments": "ferromagnetic"}, "notes_on_the_results": {"notes": ["Within 1.5 eV of the Fermi level the density of states, per eV and atom and averaged over about 0.1 eV, is highest (2.34) at +0.15 eV. It stays above half of that from −0.47 to +1.23 eV. Within 1.5 eV of the Fermi level it is lowest (0.74) at −0.65 eV.", "The remaining notes are on the crystal's structure and ground state.", "Another structure of this formula, a measured one (COD 9008526) in space group P6_3/mmc, lies 111 meV per atom below the crystal.", "DFT often gives a metal weak moments, outside its 4f shells, that the real one lacks, so this one's may not be real. In the real crystal, ordered 4f spins can induce such weak moments, and set their order."]}, "run_times": {"this_property": ["Our DFT code, r²SCAN single point with density of states, 2 runs (1 atom, 22×22×22 k-mesh for the density of states, spin-polarised): 11 s (12×12×12 k-mesh) and 19 s (18×18×18 k-mesh) on 4 vCPUs (AMD EPYC)."]}}